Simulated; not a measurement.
{"formula": "C8H17N5O2", "space_group": "P-1", "property": "spin–orbit splittings at the band edges", "method": {"name": "r²SCAN with spin–orbit coupling", "program": "dft", "known_error": "In our tests on 11 semiconductors with no atom heavier than tellurium, r²SCAN's split-off energies were typically 5% under the measured ones (in Carrier and Wei, arXiv:cond-mat/0403409), while its gaps are usually too narrow, and its spin splittings have had only one test against measurement (Sakano et al., arXiv:1205.3005)."}, "notes": ["The bands, and so the gap, were made self-consistent with spin–orbit coupling, with no atom moved.", "The crystal has an inversion, which with time reversal keeps every level twofold, so no band's spins are split.", "Coordinates of k are in the reciprocal axes of the conventional cell.", "The remaining notes are on the crystal's structure and ground state.", "In a crystal of molecules, the gap in r²SCAN+rVV10 was typically 35 to 45% narrower than by G₀W₀ in our tests."], "structure": {"cell": {"a": 5.757, "b": 8.879, "c": 10.462, "alpha": 89.27, "beta": 75.91, "gamma": 84.45}, "sites": [["C", "2i", 0.007, 0.328, 0.3866], ["C", "2i", 0.0735, 0.242, 0.4981], ["C", "2i", 0.0812, 0.1405, 0.8447], ["C", "2i", 0.1, 0.3914, 0.1702], ["C", "2i", 0.1139, 0.9912, 0.77], ["C", "2i", 0.1767, 0.8131, 0.0819], ["C", "2i", 0.2563, 0.5162, 0.6962], ["C", "2i", 0.3728, 0.9506, 0.6954], ["H", "2i", 0.0003, 0.9976, 0.6997], ["H", "2i", 0.0546, 0.9001, 0.8382], ["H", "2i", 0.0707, 0.7463, 0.4123], ["H", "2i", 0.1179, 0.1224, 0.4708], ["H", "2i", 0.1456, 0.2302, 0.7764], ["H", "2i", 0.1925, 0.1331, 0.9161], ["H", "2i", 0.1848, 0.7068, 0.0283], ["H", "2i", 0.2352, 0.2826, 0.5173], ["H", "2i", 0.2055, 0.43, 0.9716], ["H", "2i", 0.2439, 0.8987, 0.0095], ["H", "2i", 0.3813, 0.8868, 0.1881], ["H", "2i", 0.3914, 0.8427, 0.6424], ["H", "2i", 0.4064, 0.3117, 0.0376], ["H", "2i", 0.3613, 0.1542, 0.2372], ["H", "2i", 0.4286, 0.0382, 0.6219], ["H", "2i", 0.42, 0.5719, 0.4167], ["H", "2i", 0.4824, 0.6273, 0.2506], ["O", "2i", 0.3355, 0.7875, 0.1676], ["O", "2i", 0.4725, 0.0594, 0.2163], ["N", "2i", 0.1104, 0.5241, 0.8179], ["N", "2i", 0.1659, 0.3137, 0.27], ["N", "2i", 0.2032, 0.5886, 0.5897], ["N", "2i", 0.2544, 0.3824, 0.0521], ["N", "2i", 0.4657, 0.4318, 0.6754]], "relaxed_in": "r²SCAN+rVV10", "starting_structure": "a measured one from the Crystallography Open Database"}, "values": {"r²SCAN_gap_without_the_coupling_eV": 4.31, "r²SCAN_gap_with_the_coupling_eV": 4.31, "valence_top_at": "near k = (0.02, 0.48, 0.31)", "conduction_bottom_at": "zone-boundary point k = (0.5, 0.5, 0)", "valence_spin_splitting_meV": 0, "valence_spin_splitting_coefficient_α_eV_Å": 0, "conduction_spin_splitting_meV": 0, "conduction_spin_splitting_coefficient_α_eV_Å": 0}, "ground_state": {"method": "r²SCAN+rVV10", "program": "dft", "energy_above_hull_meV_per_atom": 111, "magnetic_order": "none"}, "notes_on_the_results": {"notes": ["Without the coupling, neither edge is a threefold level that lies clear of the other bands, so no split-off energy is given.", "The remaining notes are on the crystal's structure and ground state.", "Its volume ends 6% smaller than in the measured structure from which it began. The calculation leaves out thermal and zero-point expansion."]}, "run_times": {"this_property": ["r²SCAN single point, 2 runs (64 atoms): 9 s (20 k-points) and 24 s (84 k-points) on 16 vCPUs (Intel Xeon).", "r²SCAN single point with band energies, 3 runs (64 atoms, 20 k-points): from 20 s (bands at 30 k-points) to 38 s (bands at 105 k-points) on 16 vCPUs (Intel Xeon), summing to 79 s.", "r²SCAN+SOC single point with band energies (64 atoms, 20 k-points, with a search for the band edges over many further k-points): 62 s on 16 vCPUs (Intel Xeon).", "Together these used 46 vCPU-minutes."]}}